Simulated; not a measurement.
{"material": "amorphous Sn₅₂Ga₂₈In₂₀ oxide", "nominal_atomic_percent": {"Ga": 10.14, "In": 7.25, "O": 63.77, "Sn": 18.84}, "how_its_cells_were_made": "The learned potential PET-MAD-S 1.6 cooled 6 melts of about 101 atoms (starting temperature 3300 to 3900 K) at 73 to 85 K/ps, with its pressure corrected to DFT's, to 45% of their starting temperature, and then to 300 K in a few ps. VASP, in r²SCAN+rVV10 without spin, then relaxed each glass's atoms and volume at 0 K. Springs kept the hot anions from pairing. So fast a quench leaves more disorder than a real glass has, and the composition may really crystallise or unmix.", "cell": "Number 5 of 6. One cell's values scatter about the glass's.", "atoms_in_the_cell": {"Ga": 10, "In": 8, "O": 65, "Sn": 19}, "structure": {"method": "A learned potential's quench, last relaxed in r²SCAN+rVV10 by our DFT code.", "cubic_cell_side_angstrom": 10.868, "positions_angstrom": {"Ga": [[4.0, 7.9, 4.5], [0.28, 10.39, 0.74], [6.0, 6.0, 3.32], [10.47, 1.9, 5.4], [1.3, 3.05, 2.78], [2.95, 4.76, 4.66], [2.05, 1.78, 10.23], [3.29, 6.55, 7.33], [8.06, 10.55, 5.82], [4.58, 5.12, 9.47]], "In": [[2.86, 9.68, 9.29], [10.37, 8.62, 4.03], [4.0, 3.92, 1.82], [5.23, 10.22, 6.87], [9.23, 5.1, 8.35], [9.81, 7.92, 10.0], [1.54, 5.22, 10.13], [10.48, 5.49, 5.39]], "O": [[10.6, 1.68, 7.34], [10.08, 9.93, 2.36], [3.64, 0.45, 3.67], [5.09, 6.36, 7.86], [0.65, 8.69, 0.06], [6.95, 2.5, 3.81], [2.08, 10.46, 7.42], [3.46, 0.5, 10.45], [0.25, 4.07, 1.5], [9.56, 6.47, 3.74], [5.83, 7.55, 4.48], [0.96, 7.65, 2.98], [8.21, 0.3, 7.57], [1.11, 4.85, 3.91], [2.35, 2.17, 1.26], [3.19, 6.5, 5.48], [0.72, 10.01, 5.19], [7.15, 5.41, 4.61], [0.85, 0.29, 9.82], [4.83, 9.26, 8.63], [7.98, 6.81, 9.36], [5.7, 1.21, 7.98], [6.38, 4.44, 1.48], [6.66, 8.74, 10.6], [3.81, 8.03, 2.63], [3.66, 9.32, 5.58], [0.22, 1.81, 3.54], [5.33, 10.17, 1.39], [5.01, 2.01, 2.16], [3.01, 3.2, 3.56], [8.69, 6.06, 6.57], [1.49, 1.97, 5.64], [10.51, 1.24, 0.99], [7.97, 3.52, 7.44], [9.51, 3.52, 5.08], [7.62, 0.51, 2.09], [3.49, 8.24, 10.85], [0.18, 4.57, 7.2], [8.45, 4.26, 10.26], [2.79, 2.28, 8.52], [3.52, 4.4, 10.82], [3.04, 3.94, 6.4], [9.12, 0.77, 4.77], [5.62, 3.15, 5.76], [4.05, 1.14, 6.09], [8.54, 8.92, 5.04], [2.26, 7.89, 8.11], [10.29, 9.18, 8.17], [6.66, 1.56, 10.7], [9.35, 6.58, 0.94], [0.74, 3.22, 9.8], [5.56, 3.67, 8.82], [9.03, 10.04, 10.38], [2.9, 5.26, 8.58], [5.62, 6.4, 10.45], [1.64, 6.2, 1.06], [8.83, 2.88, 1.89], [1.98, 10.18, 1.71], [0.26, 7.45, 5.76], [6.63, 7.05, 1.91], [6.33, 0.04, 5.22], [9.03, 1.85, 9.6], [10.72, 6.15, 9.35], [4.33, 5.33, 3.33], [6.83, 8.53, 7.05]], "Sn": [[9.95, 0.26, 8.68], [9.49, 0.95, 2.74], [10.85, 5.95, 2.29], [0.95, 8.82, 6.93], [5.17, 8.17, 1.07], [7.53, 5.85, 0.39], [5.22, 1.56, 4.4], [2.08, 8.14, 1.44], [6.92, 2.5, 1.73], [7.22, 10.54, 0.33], [1.33, 3.01, 7.4], [6.19, 7.75, 8.81], [7.2, 2.22, 8.78], [9.94, 3.0, 0.17], [7.57, 3.65, 5.44], [4.43, 2.73, 7.38], [7.51, 7.29, 5.6], [3.61, 0.5, 1.61], [2.42, 0.17, 5.4]]}}, "density": {"method": "The volume that VASP's r²SCAN+rVV10 gave after the learned potential's quench.", "known_error": "It was 4% from the measured density (root mean square) in 45 oxide glasses and dense films.", "g_per_cm3": 6.35}, "thermal_conductivity": {"method": "Calculated by the harmonic theory of Allen and Feldman, in r²SCAN+rVV10 without spin, by our plane-wave PAW DFT code. That relaxed the cell's atoms again at its volume, to 0.003 eV/Å, and found its force constants by perturbation theory, at 500 eV and Γ. They were interpolated to 4×4×4 wavevectors, with the long-ranged forces of the Born charges. A mode's diffusivity sums its couplings to the others by the heat flux, and we gave that sum's delta function a Gaussian's standard deviation of 1.1 meV, which is four spacings of the lower half of the modes. The modes have Bose–Einstein statistics, and the structure is frozen at every temperature. Anharmonicity, the long free paths of sound waves, any electrons' heat and a film's interfaces are left out.", "known_error": "It usually reads low, and it failed its check on films. For about 55 bulk oxide glasses at room temperature, it gave a median 0.8 of the measured value, and 0.65 to 1.1 for eight in ten. About a quarter of those were measured as diffusivities, which we multiplied by our own heat capacities. For 19 oxide and nitride films the median was 0.8 too, but that range was 0.5 to 1.6, and it predicted the changes between one laboratory's films no better than assuming none. In–Zn and In–Ga–Zn oxides read 0.45 to 0.75, and no oxide of Hf or Zr could be checked. Other temperatures are nearly unchecked, and the cold values can be much lower still, as Si₃N₄'s was at 100 K.", "at_300_k_w_per_m_k": 0.838, "along_x_y_and_z_at_300_k_w_per_m_k": [0.855, 0.799, 0.861], "by_temperature_w_per_m_k": {"100 K": 0.449, "150 K": 0.602, "200 K": 0.71, "250 K": 0.785, "300 K": 0.838, "400 K": 0.904, "500 K": 0.94, "600 K": 0.962}}, "dielectric_response": {"method": "Perturbation theory in r²SCAN+rVV10 by our DFT code, on a shifted 2×2×2 mesh, with the ions' part from the harmonic modes at Γ. One soft mode can dominate that part in a cell.", "known_error": "These weren't themselves checked against measurements. In 356 oxide cells both constants were a median 2% above those of a method in VASP, whose static constant erred by about 25% against measured oxides. That one was 1.6 to 1.8 times too high for five of nine films with much La or Zr, and only 0.4 to 0.6 of the four highest measured constants, those of Nb₂O₅, SrTa₂O₆, LaLuO₃ and a bismuth borate.", "electronic_dielectric_constant": 4.16, "static_dielectric_constant": 13.7, "mean_born_charges_e": {"Ga": 3.09, "In": 3.36, "O": -2.07, "Sn": 4.05}}, "run_times": ["r²SCAN+rVV10 relaxation, perturbation theory with a field and Allen–Feldman sums in our DFT code (102 atoms): 712 s on 16 vCPUs (Intel Xeon)."]}